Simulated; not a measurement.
{"step": "Ni(CH3CH(CH2)NC(CH3)NCH(CH3)CH3)* → Ni* + CH3CH(CH2)NC(CH3)NCH(CH3)CH3*", "face": "NiSi(010)", "about": "Part of a network of reactions for the thermal atomic layer deposition of NiSi on itself. The slab was cut from the crystal at rev-vdW-DF2's lattice (a = 5.156, b = 3.364, c = 5.600 Å), and is 6.7 Å thick, with its lowest 40% of atoms held and Ni and Si outermost. In rev-vdW-DF2 its surface energy is 16% above that of the lowest face that was tried, (111), at chemical potentials midway between those of the film's equilibria with its two neighbouring solids. In rev-vdW-DF2's tests of this slab with Cl, CO and an adatom, a finer k-mesh than the energies' moved an energy of adsorption by up to 0.01 eV (0.9%), a wider cell (where the site was the same) by 0.05 eV (3.9%), and more held layers by 0.03 eV (2.3%), where the percentages are of those energies' mean size. Large adsorbates in the wide cell also shift the top atoms sideways, by up to 0.5 Å, which those tests don't cover. ", "method": "Plane-wave PAW DFT in our DFT code. rev-vdW-DF2 made the structures and vibrations, from starts that learned potentials proposed, and r²SCAN+rVV10, optB88-vdW and RPBE are single points on those structures. optB88-vdW is close kin to rev-vdW-DF2, so their agreement shows little, and RPBE has no dispersion, so it binds large fragments too weakly. A star marks what is adsorbed. Each fragment is alone in its cell on a clean face, where a film that grows is crowded and rough. Energies are electronic, with no zero-point energy unless they say so. The slab is Ni60Si60, with its lowest 48 atoms held, in a cell of 1.73 nm² by 25 Å, with a dipole correction. Its k-mesh is 2×2 shifted for structures and 3×3 shifted for energies, which are extrapolated from a Gaussian smearing of 0.2 eV. Each energy had a search for lower electronic states. rev-vdW-DF2's also tested for a magnet, and the other methods have spin only where it found one. Wavenumbers are with the slab held still, so by the reduced mass the stretch of a bond to one of its atoms is too low, by up to about half where that atom is much the lighter. Reactants and products are each at their lowest found, and apart, from runs that aren't among those timed here. Atoms count as bonded within 1.22 times the sum of their covalent radii plus 0.1 Å, and hollows of different stacking aren't told apart.", "search": "The learned potential PET-MAD began 32 scans, and refined the lowest, which it also tried at 24 other places. Another learned potential climbed from 32 copies of the lowest tops. DFT tried 3 of the lowest paths, and a lower one may exist. Moves between sites and conformers are taken to be faster than the step. One calculator jumped between all these structures, which is the likely cause of any warning on its trajectory's energy.", "known_errors": ["Against 15 barriers of small molecules on Ru, Rh, Ir and NiAl, derived from measurements (three are those of functionals that match molecular beams, one of them RPBE), the mean absolute error was 0.41 eV (46% of the mean size) in rev-vdW-DF2, 0.50 (55%) in r²SCAN+rVV10, 0.35 (39%) in optB88-vdW and 0.16 (18%) in RPBE. On average rev-vdW-DF2 put the 7 from the gas 0.56 eV (77%) too low, the 5 splittings on the surface 0.29 eV (31%) too low and the 3 recombinations 0.28 eV (22%) too high. In rev-vdW-DF2, 29 differences between them of over 0.2 eV (0.87 on average) were 58% off, and 86% had the right sign. So rev-vdW-DF2 missed our pass mark (0.2 eV and 25%, with differences under 50% off and 85% right in sign). RPBE met it. Trends between faces are barely tested. No measured case had a halogen, a precursor or a large ligand, or was on Mo or a silicide.", "In all 26 whole reactions that were checked against tabulated enthalpies (of metal halides, carbonyls and RuO₄), all four methods put the way from the gaseous precursor to the film too far uphill, by a mean 1.6 to 1.9 eV a molecule (47% to 57% of the mean size). Their spread doesn't show this error, and how it's shared among the steps is unknown.", "A random 162 steps were searched again on PET-MAD alone, about three times as hard and from another seed. In rev-vdW-DF2 its top was over 0.1 eV lower (about 14% of a typical barrier) in 24, and that much higher in 11. Only 10 of the lower ones were converged saddles that lead to the products, and those were at most 0.5 eV lower.", "As a test of the program alone, VASP made r²SCAN+rVV10 single points on the same structures for 1099 steps of smaller fragments without spin. Its barriers differed from our DFT code's by a mean 0.004 eV (0.6% of their mean size), and by at most 0.03."], "outcome": "The top is a saddle that was converged on DFT's forces, with a negative curvature along its mode. DFT relaxations from its two sides gave the structures before and after it. Those could stop at 0.05 eV/Å, so either may be a shelf and no true minimum.", "top_above_the_reactants_eV": {"rev-vdW-DF2": 1.15, "r²SCAN+rVV10": 1.34, "optB88-vdW": 1.13}, "reaction_energy_eV": {"rev-vdW-DF2": -0.01, "r²SCAN+rVV10": 0.02, "optB88-vdW": -0.03, "RPBE": -0.19, "range": "0.21 eV, of values near zero (0.05 eV without RPBE)", "signs": "too near zero to tell"}, "rates": {"about": "By transition-state theory, at kT/h over the highest in free energy of the top and the two sides, with no tunnelling, diffusion or count of equivalent paths. Where two fragments meet, a constant is per site, and is to be multiplied by both coverages. The adsorbate's atoms vibrate harmonically on a rigid slab, with imaginary modes and those under 50 cm⁻¹ raised to that, which understates the entropy of what is loosely bound.", "°C": [200, 300, 400], "forward": {"rev-vdW-DF2_zero_point_change_to_the_top_eV": -0.01, "rev-vdW-DF2_prefactor_over_the_top_at_300_°C_per_s": "3.5e+12", "log10_rate_constant_per_s": {"rev-vdW-DF2": [0.4, 2.5, 4.0], "r²SCAN+rVV10": [-1.6, 0.9, 2.6], "optB88-vdW": [0.6, 2.7, 4.2], "RPBE": [3.1, 4.7, 5.9], "range": [4.7, 3.8, 3.3], "range_without_RPBE": [2.2, 1.8, 1.6]}}, "backward": {"rev-vdW-DF2_zero_point_change_to_the_top_eV": -0.04, "rev-vdW-DF2_prefactor_over_the_top_at_300_°C_per_s": "2.4e+12", "log10_rate_constant_per_s": {"rev-vdW-DF2": [0.4, 2.5, 4.0], "r²SCAN+rVV10": [-1.3, 1.1, 2.8], "optB88-vdW": [0.4, 2.5, 4.0], "RPBE": [1.2, 3.2, 4.6], "range": [2.5, 2.1, 1.8], "range_without_RPBE": [1.7, 1.4, 1.2]}}}, "in_rev-vdW-DF2": {"apart": {"Ni(CH3CH(CH2)NC(CH3)NCH(CH3)CH3)*": "Ni to 3 Ni and 3 Si; C to 1 Si; N to 1 Si; N to 1 Ni", "Ni*": "Ni to 4 Ni and 3 Si", "CH3CH(CH2)NC(CH3)NCH(CH3)CH3*": "C to 1 Si; N to 1 Si (×2)"}, "along_the_path": {"before": {"eV_against_the_top_on_the_structures_mesh": -0.99, "parting_Ni1–N17_Å": 1.93, "bonded": "Ni to 3 Ni and 4 Si; C to 1 Si; N to 1 Si"}, "top": {"eV_against_the_top_on_the_structures_mesh": 0.0, "parting_Ni1–N17_Å": 2.59, "bonded": "Ni to 4 Ni and 4 Si; C to 1 Si; N to 1 Si; N to 1 Ni"}, "after": {"eV_against_the_top_on_the_structures_mesh": -0.09, "parting_Ni1–N17_Å": 3.23, "bonded": "Ni to 4 Ni and 4 Si; C to 1 Si; N to 1 Si; N to 1 Ni"}}, "at_the_top": {"bonds_to_the_slab_Å": {"Ni1–Si(s)": [2.25, 2.27, 2.36, 2.83], "Ni1–Ni(s)": [2.44, 2.54, 2.6, 2.62], "C2–Si(s)": [1.92], "N11–Si(s)": [1.84], "N17–Ni(s)": [2.2]}, "own_bonds_Å": {"C2–C5": 1.53, "C5–C7": 1.53, "C5–N11": 1.48, "N11–C12": 1.36, "C12–C13": 1.51, "C12–N17": 1.33, "N17–C18": 1.49, "C18–C20": 1.52, "C18–C24": 1.53}, "bader_charge_e": -1.48, "bader_charges_e": {"Ni1": -0.18, "C2": -0.64, "C5": 0.35, "C7": 0.01, "N11": -1.39, "C12": 0.98, "C13": 0.02, "N17": -1.08, "C18": 0.34, "C20": 0.01, "C24": 0.01}, "work_function_eV": {"clean": 5.02, "with_it": 3.85}, "d_band_centre_of_the_bonded_atoms_when_clean_eV": -2.02, "largest_move_of_a_slab_atom_Å": 0.61, "wavenumbers_cm-1": "52i 72 93 98 109 134 144 154 161 168 188 197 216 219 224 255 282 301 332 384 408 450 463 485 506 558 569 629 708 779 841 875 893 914 926 965 986 1002 1015 1044 1091 1119 1124 1155 1178 1190 1291 1302 1330 1336 1338 1339 1352 1358 1361 1367 1397 1402 1406 1417 1423 1432 1436 1457 1472 2814 2863 2897 2932 2942 2949 2951 2963 2966 2987 2996 3008 3012 3013 3022 3077", "structure_Å": "Ni1 0.00 0.00 0.45; C2 -4.31 -2.48 1.88; H3 -4.03 -3.55 1.85; H4 -5.22 -2.40 2.50; C5 -3.20 -1.70 2.59; H6 -3.15 -2.13 3.60; C7 -3.50 -0.21 2.77; H8 -2.70 0.29 3.33; H9 -4.45 -0.07 3.31; H10 -3.60 0.30 1.79; N11 -1.87 -1.89 1.96; C12 -0.78 -2.04 2.76; C13 -0.99 -2.56 4.16; H14 -0.09 -3.06 4.54; H15 -1.80 -3.30 4.16; H16 -1.26 -1.76 4.87; N17 0.44 -1.80 2.26; C18 1.54 -1.74 3.26; H19 1.08 -1.54 4.24; C20 2.45 -0.55 3.02; H21 1.89 0.39 2.99; H22 3.21 -0.48 3.82; H23 3.03 -0.64 2.07; C24 2.32 -3.05 3.36; H25 2.90 -3.24 2.45; H26 3.02 -3.01 4.21; H27 1.65 -3.92 3.50; Si(s) 0.62 -0.90 -1.54; Ni(s) -1.81 -0.05 -1.44; Ni(s) 0.39 1.43 -1.61; Si(s) -1.38 1.74 0.09; Si(s) 2.15 1.78 -0.02; Si(s) -1.50 -1.80 0.16; Ni(s) 0.81 -2.46 0.20; Ni(s) 2.36 -0.47 0.09; Si(s) -4.89 -2.06 0.10"}}, "notes": ["Whatever has over nine atoms other than H is in a wider cell than the rest. Each energy is taken against its own cell's clean slab."], "run_times": ["a search for a fragment's poses with the learned potential PET-MAD (147 atoms): 1,698 s on 16 vCPUs (AMD EPYC).", "a search for a step's saddles with the learned potential PET-MAD (147 atoms): 3,182 s on 16 vCPUs (AMD EPYC).", "rev-vdW-DF2 search for a saddle and its ends in our DFT code, with the learned potential PET-MAD choosing the steps (147 atoms): 4,849 s on 16 vCPUs (Intel Xeon).", "rev-vdW-DF2 relaxation of a slab in our DFT code (120 atoms): 128 s on 16 vCPUs (Intel Xeon).", "rev-vdW-DF2 single point on a slab in our DFT code, with a search for lower electronic states, 3 runs (120 to 147 atoms): 95 to 877 s each on 16 vCPUs (Intel Xeon).", "r²SCAN+rVV10 single point on a slab in our DFT code, with a search for lower electronic states, 2 runs (120 to 147 atoms): 282 to 472 s each on 16 vCPUs (AMD EPYC, Intel Xeon).", "optB88-vdW single point on a slab in our DFT code, with a search for lower electronic states, 2 runs (120 to 147 atoms): 113 to 124 s each on 16 vCPUs (AMD EPYC).", "RPBE single point on a slab in our DFT code, with a search for lower electronic states, 2 runs (120 to 147 atoms): 119 to 268 s each on 16 vCPUs (Intel Xeon).", "searches for saddles and their ends with a learned potential, and not DFT (147 atoms): 46 s on one shared H100.", "rev-vdW-DF2 force constants of an adsorbate by finite differences in our DFT code, 5 runs (147 atoms): 1,300 to 2,774 s each on 16 vCPUs (AMD EPYC, Intel Xeon)."]}